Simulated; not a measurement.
{"formula": "WO3", "space_group": "P2_1/c", "property": "point defect", "of": {"defect": "Ta on W's site"}, "method": {"name": "r²SCAN supercell at one k-point, searched from several starting structures in PBEsol, relaxed in VASP, given its energies by single points in our DFT code, corrected for its size, and set against HSE06's band edges, with VASP's changes of energy in a larger supercell of 160 atoms", "program": "VASP 6.6.1 for the supercells' structures, with our DFT code for their energies, our DFT code for the band edges and the permittivity, and pydefect 0.10.1 for the correction", "known_error": "Twenty-four acceptors' levels were 0.26 eV from measured ones on average, and mostly too deep; formation energies were 0.5 eV off for Schottky and Frenkel pairs, nearly all in halides, and a like calculation of neutral oxygen vacancies was 0.8 eV off; those tests had no larger supercell, with which 21 acceptors' error fell from 0.22 to 0.16 eV. All those tests but the oxygen vacancies' had VASP's energies for the supercells, and not our DFT code's. The cells weren't relaxed again in our DFT code, which would usually change the energies only slightly."}, "notes": ["Charges from +3 to −1 were calculated, in a supercell of 64 atoms whose images lie 10.4 Å apart. There, at one mean-value k-point, away from Γ, VASP relaxed 54 defect structures with PBEsol, and then, with r²SCAN, the best at each charge that the defect held. A relaxation stops, often at its first step in the second functional, once it is predicted to gain under 4 meV more in the first or 8 meV in the second, and that gain is counted. One that runs out of steps may have up to 50 meV left. The size correction (after Kumagai and Oba) uses a static permittivity of 10 to 60 by axis.", "Where Ta has a partly filled d or f shell, its levels are less sure, since r²SCAN misplaces such a shell.", "Its structure at a charge of +1 isn't described here, and may differ by bonds that are broken or made. Only the nearest neighbours are listed, so longer bonds may be left out. In such a compound of W, HSE06's gap may be too wide as well as too narrow, and the levels' depths err with it. The edges' error also passes into the formation energies of charged states, and of those with a shallow or localised carrier.", "The remaining notes are on the crystal's structure and ground state.", "The gap in r²SCAN is typically 20 to 30% too narrow, by our tests."], "caution": "Some of these results are doubtful; see the notes after them.", "values": {"host_band_gap_eV": 3.09, "stable_charges": null, "transition_levels": [{"charges": "+2/+1", "above_valence_band_eV": null, "below_conduction_band_eV": null}, {"charges": "+1/-1", "above_valence_band_eV": null, "below_conduction_band_eV": null}], "formation_energy_with_fermi_level_at_valence_band_top_eV": {"+2": -0.35, "+1": null, "-1": 2.67}, "formation_energy_with_fermi_level_in_mid_gap_eV": 1.12, "growth_for_these_energies": {"favours_the_defect": "most", "chemical_potentials_from_elements_at_0_K_eV": {"Ta": -8.1, "W": -5.95}, "in_equilibrium_with": ["O₂ gas at 1000 K and 1 bar", "solid Ta₁₂WO₃₃ (structure by analogy)"]}, "unpaired_electrons": {"+2": 1, "+1": 0, "-1": 0}}, "structure": {"cell": {"a": 5.285, "b": 5.193, "c": 7.742, "beta": 91.37}, "sites": [["W", "4e", 0.2458, 0.2351, 0.2139], ["O", "4e", 0.0395, 0.5372, 0.2827], ["O", "4e", 0.2482, 0.1849, 0.4941], ["O", "4e", 0.4687, 0.5315, 0.7173]], "relaxed_in": "r²SCAN", "starting_structure": "a calculated one from the Materials Project"}, "ground_state": {"method": "r²SCAN", "program": "our DFT code", "energy_above_hull_meV_per_atom": 0, "magnetic_order": "none"}, "notes_on_the_results": {"notes": ["Aligned by the mean electrostatic potential, HSE06's valence-band top lies 0.68 eV below r²SCAN's, and its conduction-band bottom 0.28 eV above r²SCAN's, whose gap is 2.12 eV with the supercell's settings. These values leave out spin–orbit coupling, which narrows the ground state's gap by 0.02 eV. Unless it is said below, a deep level stays put while those edges move, so its depth changes by that edge's shift.", "The formation energies and levels are from single points in our DFT code with r²SCAN, at the same k-point, on the structures that VASP relaxed: the perfect cell's and the defect's at charges of +3, +2, +1, 0 and −1, and also as the trapped hole distorts it. The elements' energies are our DFT code's too, as the chemical potentials are. The structures, the spins, the orbitals that decide which states count, the changes in the larger supercell and the relaxation that follows a capture are VASP's. So are r²SCAN's own gap and band edges above.", "With r²SCAN, VASP also relaxed the states that are stable or nearly so in a larger supercell, of 160 atoms whose images lie 13.9 Å apart, and corrected them likewise. That changed their energies by −0.11 eV at +2, +0.01 eV at +1, 0.00 eV at 0, −0.02 eV at 0 with the hole trapped and +0.04 eV at −1. The results include those changes, while the structures, the relaxation that follows a capture and any other state's energy are the first cell's. Counting from the valence-band top, the first cell alone gave (+2/−1) at 0.95 eV. Not all of that is settled.", "At a charge of −1, it has 6 O at 1.83 to 2.23 Å, where W had 6 O at 1.75 to 2.18 Å. At a charge of +2, with one unpaired electron and 86% of the atoms' spin on two O, it has 6 O at 1.84 to 2.15 Å, where W had 5 O at 1.75 to 2.00 Å, and lies 0.5 Å off the site, and one O atom has moved 1.4 Å off its site.", "The following capture's numbers are only for information, and aren't settled, since one of its two states is never stable. At a charge of 0 the defect can capture an electron from the conduction-band bottom, which frees 2.37 eV. The atoms then move, by 2.7 amu^½ Å in mass-weighted distance, and give 0.99 eV to phonons, so the emission peaks at 1.38 eV. Of that relaxation, 0.34 eV is the correction for the cell's size, mostly for the ions' polarisation beyond it. The motion and its forces are only those within the cell. By the forces that set off that motion, the phonons' mean energy is 61 meV, and so the Huang–Rhys factor is 16. That makes the band 0.58 eV wide at half its height in the cold, and 0.64 eV at 300 K. The two states' parabolas cross 0.48 eV up, which is the classical barrier to capture without light. Any error in HSE06's gap passes into these energies. This capture is at the level (0/−1), 0.71 eV above the valence-band top and 2.37 eV below the conduction-band bottom. That isn't among the levels above, since the state at a charge of 0 misses being stable by 0.29 eV where it comes nearest. In that state the hole traps itself. 60% of its orbital is on one O, with 14% on another O nearby. The first O's bond to Ta, of 1.83 Å, lengthens by 0.11 Å, and its bond to W, of 2.05 Å, lengthens by 0.10 Å.", "The closed shell at a charge of +1 came out unstable beside a stable open one, from whose structure it wasn't started. So a lower form or spin of it may have been missed, and its energy and levels aren't settled.", "These numbers aren't settled, and are only for information. The charges that came out stable are +2 and −1. With the Fermi level at the valence-band top, the formation energy came out at 1.07 eV at a charge of +1. Counted from the valence-band top, the runs put the level (+2/−1) at 1.00 eV.", "With the Fermi level at the valence-band top, the formation energy is 0.92 eV at a charge of +3 and 1.95 eV at 0. By these runs those charges are never stable, and in a larger cell the defect may not keep +3.", "O₂ is taken as no richer than at 1000 K and 1 bar, and all else is at 0 K. With the Fermi level less than 0.17 eV above the valence-band top, or less than 0.42 eV below the conduction-band bottom, its energy is below zero, so it would form until it had pushed the Fermi level back."]}, "run_times": {"this_property": ["Our DFT code, r²SCAN single point, 8 runs: from 5 s (16 atoms, 48 k-points) to 2.8 min (64 atoms, 1 k-point, spin-polarised) on 4 vCPUs, summing to 9.3 min.", "Our DFT code, HSE06 single point with band energies (16 atoms, 48 k-points, bands at 4 k-points): 72 s on 16 vCPUs (Intel Xeon).", "Our DFT code, r²SCAN single point with band energies, 2 runs (16 atoms, 96 k-points): 7 s (bands at 4 k-points) and 13 s (bands at 14 k-points) on 4 vCPUs.", "Our DFT code, r²SCAN DFPT Γ-point phonons, permittivity and Born charges with their ground state (16 atoms, 72 k-points, further k-points of its own for the field's response): 84 s on 16 vCPUs (Intel Xeon).", "pydefect, finite-size charge corrections, 68 runs: 1 to 3 s each on 4 vCPUs, summing to 2.4 min.", "Its runs, timed or not, include those on the perfect crystal, and any on an element, but not those behind its hull of competing phases."]}}